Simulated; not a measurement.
{"material": "amorphous SiO₂/largely crystalline HfO₂ with an oxide layer of 50% Al and 50% Mg", "family": "dipole layers between amorphous silica and largely crystalline hafnia", "design": {"dopant": "Al", "codopant": "Mg", "share": 50}, "added_cations_1e14_per_cm2": {"Al": 3.63, "Mg": 3.63}, "method": "Learned potentials made this structure. NEP89 quenched the two films, and PET-MAD relaxed them, and then, with every mass set to 25 u, melted the middle of the stack at 5000 K, held it at 3200 K for 4.5 ps, cooled it to 1400 K in 9 ps and then to 100 K, and relaxed it. r²SCAN at 500 eV (PAW, Γ point, dipole correction) then relaxed it for up to 12 steps, towards 0.12 eV/Å. Atoms tagged 0 stayed where the potentials put them, and those tagged 2 moved as one body. The undoped stacks' and crystalline oxides' values were calculated beforehand in the DFT code, with the same PAW files. A threshold shift is the vacuum step of a blank, which is the same stack with a layer of HfO₂, less this stack's.", "check_against_measurements": "This method missed its check: for six elements, differences between mean shifts were 0.32 V off, where 0.25 was allowed and predicting no change gives 0.44. That supports a large change's direction, and not its size. The other quantities are unchecked. Measured with Al alone, in other stacks: +40 mV for each 10¹⁴/cm² (Suarez-Segovia et al., IEEE Electron Device Letters), and +0.12 V for 0.56 nm of its oxide (Zheng et al., IEEE Transactions on Electron Devices, 2022).", "limits": "There is no silicon channel, gate metal or fixed charge, and the layer was put at the interface by hand. The potentials have no explicit long-range electrostatics. PET-MAD's energies favour large dipoles more than r²SCAN's do, so it probably exaggerates differences between layers. The slab's free faces can set its gap. The melt's height is fixed by an assumed volume for each oxide, which the added thickness mostly repeats.", "note": "This is one small glass. Its step scatters from glass to glass by 0.6 to 1.2 V, depending on the layer, so only the mean of many is a prediction. A state's shares are as the DFT code divides it among the atoms, and another division would give other shares.", "zero_of_the_shifts": "The blank only adds HfO₂ to HfO₂, which should shift nothing, yet its vacuum step lies 0.26 ± 0.05 V from that of the stack with no layer, for an unknown cause. So the zero of these shifts is unsure by about that much, and those from the blank were mostly more negative than the measured ones.", "threshold_shift_of_all_cells_V": {"mean": -0.264, "standard_error": 0.083, "cells": 128, "mean_from_the_stack_with_no_layer": 0.0}, "r2SCAN": {"vacuum_step_hafnia_less_silica_eV": -0.96, "slab_gap_eV": 4.41, "highest_filled_state_shares": {"Si": 0.0, "O": 0.95, "Hf": 0.04, "Mg": 0.01, "Al": 0.0}, "lowest_empty_state_shares": {"Si": 0.0, "O": 0.46, "Hf": 0.53, "Mg": 0.0, "Al": 0.0}, "threshold_shift_V": -0.58, "largest_force_left_eV_per_angstrom": 0.072, "dopants": {"Al": {"effective_coordination_number": 4.13, "oxygen_bond_angstrom": 1.791, "share_of_its_oxygens_on_Si": 0.27, "share_of_its_oxygens_on_Hf": 0.73}, "Mg": {"effective_coordination_number": 4.5, "oxygen_bond_angstrom": 2.05, "share_of_its_oxygens_on_Si": 0.6, "share_of_its_oxygens_on_Hf": 0.73}}, "Si_O_Si_bridges": 39, "oxygens_on_one_Si": 18, "O_O_bonds": 0}, "structure_from_the_learned_potentials": {"cell_angstrom": [10.5, 10.5, 29.0], "elements": "Si O Si O O O O Si Si Si O Si Si O O O O O Si O O O Si Si O O Si O O Si Si O Si O O O O O Si O O Si O O O O O Si Si O O O O Si Si O O O O O O Si Si O O O O Si O Si O O O Hf Hf O Hf Hf O Hf Hf O O O O O O O O O Hf Hf Hf O O O O O O O Hf Hf Hf Hf O O O O Hf O O O Hf O O Hf O O O O O Hf O O O O O Hf O O O O Hf O Hf Hf Hf Hf O O O O O Hf O O Mg Al Al O O Al O O O Mg Mg O O O Al Mg", "tags": "111110010000110110011101010101100001001110000101001011000001110010111011222111211211211111222111121211121212111112122212112122121112111112111221111111111111111111", "positions_angstrom": [[6.601, 6.816, 10.031], [0.574, 0.581, 12.444], [1.595, 7.385, 12.206], [5.032, 2.177, 10.432], [7.276, 0.221, 10.203], [4.228, 0.771, 6.265], [3.615, 0.023, 8.62], [0.417, 5.4, 9.977], [8.544, 1.323, 6.381], [1.654, 8.799, 6.886], [7.317, 7.693, 6.363], [6.32, 3.353, 6.418], [7.416, 5.244, 12.724], [7.501, 3.202, 9.984], [10.498, 6.438, 8.807], [3.616, 0.64, 12.333], [9.562, 4.84, 10.668], [3.289, 8.769, 6.716], [4.272, 9.977, 7.235], [7.27, 8.184, 10.552], [4.0, 2.988, 12.817], [8.508, 9.825, 17.531], [1.027, 1.058, 6.097], [5.977, 3.074, 9.448], [3.034, 5.487, 8.282], [5.262, 4.49, 9.286], [7.544, 6.204, 7.005], [8.595, 6.024, 13.476], [8.376, 9.32, 8.246], [6.022, 4.385, 15.169], [8.726, 3.488, 10.975], [3.107, 3.1, 7.392], [0.102, 6.146, 7.227], [7.594, 2.522, 5.833], [7.888, 10.376, 5.966], [9.808, 2.31, 10.954], [9.104, 5.886, 6.698], [1.35, 9.315, 8.427], [4.75, 1.786, 11.997], [9.852, 10.427, 10.068], [1.211, 6.336, 11.011], [2.081, 4.222, 7.927], [1.308, 1.248, 7.702], [0.946, 4.78, 6.919], [2.177, 1.953, 5.319], [6.174, 1.427, 12.628], [8.712, 1.345, 8.026], [6.981, 9.562, 11.385], [7.343, 9.203, 6.966], [6.665, 4.953, 6.425], [8.071, 3.71, 12.465], [1.139, 9.95, 5.838], [5.554, 9.333, 12.091], [4.117, 5.585, 9.533], [8.544, 0.18, 9.15], [5.803, 9.532, 7.357], [6.145, 2.661, 7.896], [0.892, 7.412, 6.577], [7.179, 6.339, 8.584], [6.05, 5.038, 13.638], [1.239, 4.101, 9.358], [0.211, 0.979, 10.93], [2.012, 0.276, 8.814], [4.918, 3.121, 5.581], [6.885, 5.773, 11.275], [10.025, 1.533, 5.737], [1.675, 1.014, 10.209], [7.953, 9.25, 16.097], [7.0, 7.952, 16.037], [3.613, 2.255, 6.092], [4.98, 6.957, 9.732], [8.097, 9.897, 12.564], [2.052, 9.683, 21.832], [9.058, 8.012, 22.963], [0.319, 5.575, 21.354], [0.398, 6.345, 19.304], [9.082, 2.652, 20.775], [7.371, 1.368, 14.155], [9.068, 4.586, 21.86], [4.134, 4.652, 17.9], [5.438, 7.866, 19.06], [7.309, 6.767, 23.091], [5.84, 3.866, 18.553], [7.298, 1.157, 20.635], [5.557, 1.62, 22.537], [6.929, 10.388, 15.408], [7.24, 8.993, 19.481], [5.482, 6.316, 17.804], [1.956, 6.367, 13.457], [9.123, 4.117, 18.025], [3.8, 0.284, 22.37], [7.301, 0.284, 22.381], [5.556, 8.02, 22.956], [3.612, 8.996, 19.482], [3.768, 3.714, 20.123], [4.555, 4.586, 15.82], [1.902, 1.57, 18.837], [3.811, 9.206, 23.673], [5.171, 9.323, 17.639], [9.059, 1.616, 22.553], [2.194, 2.335, 16.87], [3.069, 4.758, 12.783], [4.07, 0.4, 18.463], [3.819, 5.579, 21.353], [7.212, 5.14, 15.986], [2.058, 1.62, 22.535], [7.396, 6.384, 19.489], [2.048, 7.113, 21.156], [7.341, 5.027, 17.998], [3.873, 1.18, 20.492], [10.3, 5.499, 15.569], [5.899, 1.129, 18.731], [2.076, 2.651, 20.74], [5.569, 4.592, 21.85], [8.901, 1.41, 18.958], [0.298, 0.282, 22.38], [5.55, 7.112, 21.15], [3.809, 6.765, 23.094], [0.237, 9.03, 19.124], [0.304, 9.202, 23.681], [1.738, 2.132, 14.893], [0.108, 0.518, 18.642], [7.298, 9.205, 23.681], [3.505, 6.222, 19.294], [2.068, 4.59, 21.851], [0.309, 6.761, 23.1], [7.408, 3.684, 20.336], [7.324, 5.576, 21.352], [0.34, 3.647, 20.308], [9.003, 6.781, 17.516], [3.791, 9.13, 14.582], [5.558, 9.685, 21.821], [9.896, 9.577, 13.451], [2.869, 0.227, 16.784], [0.073, 5.265, 17.473], [8.965, 7.87, 19.173], [5.626, 2.619, 20.515], [2.055, 8.015, 22.961], [2.141, 8.064, 17.082], [1.008, 9.924, 14.859], [0.296, 1.142, 20.6], [9.062, 7.109, 21.155], [9.052, 9.679, 21.835], [2.054, 7.78, 19.06], [9.154, 8.74, 15.124], [2.785, 8.402, 11.953], [0.096, 5.28, 13.678], [0.388, 1.056, 15.19], [3.938, 9.424, 12.77], [1.96, 4.304, 17.452], [0.181, 8.064, 12.563], [2.416, 9.306, 15.796], [0.251, 1.42, 16.869], [6.545, 2.842, 15.09], [3.985, 2.485, 17.576], [8.526, 6.629, 15.429], [5.372, 8.974, 15.742], [3.512, 5.215, 10.988], [1.385, 3.852, 12.762], [9.344, 1.072, 14.384], [7.443, 0.29, 18.963], [2.125, 1.902, 13.001]]}, "structure_after_r2SCAN": {"cell_angstrom": [10.5, 10.5, 29.0], "elements": "Si O Si O O O O Si Si Si O Si Si O O O O O Si O O O Si Si O O Si O O Si Si O Si O O O O O Si O O Si O O O O O Si Si O O O O Si Si O O O O O O Si Si O O O O Si O Si O O O Hf Hf O Hf Hf O Hf Hf O O O O O O O O O Hf Hf Hf O O O O O O O Hf Hf Hf Hf O O O O Hf O O O Hf O O Hf O O O O O Hf O O O O O Hf O O O O Hf O Hf Hf Hf Hf O O O O O Hf O O Mg Al Al O O Al O O O Mg Mg O O O Al Mg", "tags": "111110010000110110011101010101100001001110000101001011000001110010111011222111211211211111222111121211121212111112122212112122121112111112111221111111111111111111", "positions_angstrom": [[6.579, 6.864, 9.993], [0.59, 0.643, 12.406], [1.633, 7.458, 12.143], [5.01, 2.174, 10.35], [7.26, 0.248, 10.166], [4.228, 0.771, 6.265], [3.615, 0.023, 8.62], [0.421, 5.407, 9.981], [8.544, 1.323, 6.381], [1.654, 8.799, 6.886], [7.317, 7.693, 6.363], [6.32, 3.353, 6.418], [7.394, 5.297, 12.645], [7.485, 3.238, 9.966], [10.498, 6.438, 8.807], [3.6, 0.705, 12.243], [9.562, 4.851, 10.668], [3.289, 8.769, 6.716], [4.272, 9.977, 7.235], [7.256, 8.217, 10.532], [4.029, 3.056, 12.705], [8.476, 9.921, 17.387], [1.027, 1.058, 6.097], [5.962, 3.107, 9.428], [3.034, 5.487, 8.282], [5.237, 4.516, 9.287], [7.544, 6.204, 7.005], [8.561, 6.104, 13.37], [8.376, 9.32, 8.246], [5.962, 4.477, 15.052], [8.706, 3.512, 10.958], [3.107, 3.1, 7.392], [0.102, 6.146, 7.227], [7.594, 2.522, 5.833], [7.888, 10.376, 5.966], [9.777, 2.325, 10.931], [9.104, 5.886, 6.698], [1.35, 9.315, 8.427], [4.746, 1.826, 11.918], [9.851, 10.429, 10.071], [1.173, 6.36, 11.023], [2.081, 4.222, 7.927], [1.308, 1.248, 7.702], [0.946, 4.78, 6.919], [2.177, 1.953, 5.319], [6.171, 1.456, 12.533], [8.712, 1.345, 8.026], [6.959, 9.6, 11.352], [7.343, 9.203, 6.966], [6.665, 4.953, 6.425], [8.034, 3.744, 12.442], [1.139, 9.95, 5.838], [5.538, 9.364, 12.062], [4.11, 5.628, 9.539], [8.544, 0.18, 9.15], [5.803, 9.532, 7.357], [6.145, 2.661, 7.896], [0.892, 7.412, 6.577], [7.179, 6.339, 8.584], [5.999, 5.128, 13.522], [1.248, 4.108, 9.367], [0.202, 1.013, 10.896], [2.012, 0.276, 8.814], [4.918, 3.121, 5.581], [6.867, 5.792, 11.197], [10.025, 1.533, 5.737], [1.664, 1.061, 10.179], [7.902, 9.34, 15.962], [6.94, 8.052, 15.914], [3.613, 2.255, 6.092], [4.971, 7.01, 9.663], [8.082, 9.944, 12.505], [2.013, 9.905, 21.643], [9.019, 8.234, 22.773], [0.28, 5.797, 21.165], [0.363, 6.547, 19.131], [9.045, 2.871, 20.583], [7.356, 1.488, 14.062], [9.028, 4.808, 21.67], [4.068, 4.833, 17.737], [5.399, 8.023, 18.862], [7.27, 6.989, 22.901], [5.768, 4.0, 18.35], [7.256, 1.399, 20.45], [5.517, 1.842, 22.347], [6.901, 10.488, 15.274], [7.189, 9.189, 19.331], [5.432, 6.448, 17.622], [2.079, 6.514, 13.41], [9.107, 4.272, 17.865], [3.76, 0.506, 22.18], [7.261, 0.506, 22.192], [5.516, 8.242, 22.766], [3.571, 9.202, 19.322], [3.722, 3.94, 19.922], [4.456, 4.723, 15.605], [1.852, 1.779, 18.679], [3.772, 9.428, 23.483], [5.12, 9.471, 17.452], [9.02, 1.838, 22.363], [2.148, 2.504, 16.712], [3.184, 4.873, 12.852], [4.038, 0.572, 18.284], [3.78, 5.801, 21.163], [7.153, 5.223, 15.869], [2.018, 1.842, 22.345], [7.339, 6.601, 19.297], [2.008, 7.335, 20.966], [7.307, 5.146, 17.888], [3.846, 1.408, 20.301], [10.29, 5.65, 15.425], [5.87, 1.289, 18.543], [2.037, 2.874, 20.558], [5.53, 4.814, 21.66], [8.86, 1.567, 18.773], [0.259, 0.504, 22.19], [5.51, 7.334, 20.961], [3.769, 6.987, 22.904], [0.212, 9.229, 18.962], [0.265, 9.424, 23.492], [1.74, 2.212, 14.746], [0.085, 0.712, 18.477], [7.259, 9.427, 23.492], [3.479, 6.438, 19.122], [2.029, 4.812, 21.662], [0.27, 6.983, 22.91], [7.382, 3.933, 20.086], [7.284, 5.798, 21.163], [0.3, 3.872, 20.12], [8.969, 6.929, 17.353], [3.723, 9.23, 14.457], [5.518, 9.907, 21.631], [9.886, 9.637, 13.368], [2.78, 0.346, 16.668], [0.043, 5.44, 17.328], [8.924, 8.075, 18.97], [5.587, 2.816, 20.299], [2.015, 8.237, 22.772], [2.109, 8.157, 16.924], [0.936, 10.019, 14.793], [0.24, 1.379, 20.42], [9.022, 7.331, 20.965], [9.013, 9.901, 21.646], [2.013, 7.992, 18.903], [9.1, 8.806, 15.004], [2.762, 8.51, 11.78], [0.14, 5.449, 13.548], [0.364, 1.178, 15.041], [3.899, 9.497, 12.658], [1.93, 4.478, 17.285], [0.21, 8.096, 12.565], [2.367, 9.419, 15.676], [0.203, 1.599, 16.705], [6.454, 2.93, 14.985], [3.938, 2.622, 17.396], [8.486, 6.731, 15.3], [5.325, 9.073, 15.573], [3.542, 5.356, 11.03], [1.473, 4.01, 12.757], [9.314, 1.178, 14.262], [7.406, 0.463, 18.792], [2.142, 2.04, 12.869]]}, "run_times": ["melt and quench of 2 cells with the learned potential PET-MAD, 64 runs (162 atoms): 2,383 to 5,736 s each on 4 vCPUs (AMD EPYC, Intel Xeon).", "r²SCAN relaxation, 128 runs (162 atoms): 90 to 1,083 s each on 16 vCPUs (AMD EPYC, Intel Xeon).", "HSE06 single point, 4 runs (162 atoms): 473 to 665 s each on 16 vCPUs (AMD EPYC, Intel Xeon)."]}